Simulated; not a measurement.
{"formula": "SrCoAuP", "space_group": "P4/nmm", "property": "Mössbauer parameters", "of": {"nucleus": "197Au"}, "method": {"name": "r²SCAN", "program": "dft", "known_error": "Those of linear gold(I) were 11 to 38% too small, and those of square-planar gold(III) up to 1.9 mm/s off, most of all where the measured one is near zero. These runs use the DFT code's usual PAW data, as the ground state did."}, "notes": ["The hyperfine field rests on the calculated magnetic order, leaves out its orbital and dipolar parts, which can be as large, and isn't given as a value. It has hardly been tested at this nucleus, and may be several times off.", "Spin–orbit coupling is left out, which can move the gradients at and beside Au. In our tests it moved some heavy elements' by next to nothing, and Bi's in Bi₂Se₃ by over half.", "The gradients are those of the magnetic state, whose order, uneven filling of the orbitals or slight distortion can give a site a gradient or an asymmetry that the structure's symmetry forbids.", "The line was fitted to shifts from −1.47 to +2.45 mm/s, so one outside that range may be further off.", "The remaining notes are on the crystal's structure and ground state.", "r²SCAN puts the magnetic metals Cr, Fe and Co too low in energy beside many of their compounds, so one that has been made can seem unstable, most of all where that element is among its competing phases.", "r²SCAN can give a metal moments that are too large, or that the real one lacks, and can choose the wrong order."], "caution": "The crystal's structure or ground state is in some doubt; see the notes after the results.", "values": {"sites": {"Au": {"isomer_shift_mm_per_s": null, "quadrupole_splitting_mm_per_s": 4.24, "Vzz_1e21_V_per_m2": 40.0, "asymmetry": 0, "Vzz_axis": "along c", "contact_hyperfine_field_T": null}}}, "structure": {"origin_choice": 2, "cell": {"a": 3.847, "c": 10.695}, "sites": [["Sr", "2c", 0.25, 0.25, 0.2525], ["Co", "2a", 0.75, 0.25, 0], ["Au", "2b", 0.75, 0.25, 0.5], ["P", "2c", 0.25, 0.25, 0.8969]], "relaxed_in": "r²SCAN", "starting_structure": "a calculated one from the Alexandria database"}, "ground_state": {"method": "r²SCAN", "program": "dft", "energy_above_hull_meV_per_atom": 61, "magnetic_order": "antiferromagnetic", "kind_of_order_is_decided_in_this_method": false}, "notes_on_the_results": {"notes": ["The parameters are for atoms at rest. Velocities are for the γ ray of 77.3 keV. The splitting has the sign of eQVzz, for the ground level's tabulated quadrupole moment Q of +547 mb (Stone, IAEA, INDC(NDS)-0833, 2021).", "At Au the isomer shift comes out as +4.10 mm/s.", "At Au the calculation gives a contact hyperfine field of zero.", "By Löwdin's projections in the DFT code, Au's d orbitals hold 9.69 electrons, and dxy + dx²−y² − (dxz + dyz)/2 − dz² is −0.01, with z along the axis of Vzz. These counts move charge from anions to cations, so they compare only between sites with like neighbours, and to about 0.03 electron. A positive imbalance makes Vzz more positive, but uneven p orbitals, which aren't counted, often outweigh it.", "The isomer shift is against a source in Pt, from the density at the nucleus by a straight line that is fitted to the measured shifts of 12 sites. It misses those by nearly a fifth of their range, so the shift isn't given as a value.", "The remaining notes are on the crystal's structure and ground state.", "The magnetic order is undecided, since the lowest states are too close to rank with confidence."]}, "run_times": {"this_property": ["r²SCAN single point with electric field gradients (16 atoms, 576 k-points, spin-polarised): 89 s on 16 vCPUs (Intel Xeon).", "r²SCAN single point with electric field gradients on a coarser k-mesh as a check (16 atoms, 324 k-points, spin-polarised): 3.6 min on 4 vCPUs (Intel Xeon).", "r²SCAN single point (16 atoms, 392 k-points, spin-polarised): 46 s on 16 vCPUs (AMD EPYC).", "Together these used 51 vCPU-minutes."]}}